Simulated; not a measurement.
{"formula": "Fe3Ni2N", "space_group": "P4_132", "property": "orbital make-up of the electronic states", "method": {"name": "r²SCAN, with Löwdin's projections of the states", "program": "our DFT code", "known_error": "In our tests on 61 crystals, our DFT code and VASP agreed within 0.05 eV on a centre and 1 point on a share nine times in ten, but another choice of orbitals often changes a share by 10 to 60% of itself, and typically moves a centre by 0.1 eV, or by 0.3 for an early metal's d and 0.7 for a metal's p."}, "notes": ["Our DFT code projects the states on free atoms' orbitals, made orthogonal by Löwdin's method, and our own script averages over energy, so counts and shares are approximate.", "A shell's centre is the mean energy of the middle 80% of its filled states, over all its element's atoms, and its marks are the means around their 10% and 90% points. Its count includes its share of the bonds, so a formally empty shell has one too.", "What a shell has below the lowest energy that is counted, as in the 2s bands of N, O and F, is left out, so its count can be short.", "Energies are from the Fermi level, and states are counted down to −12 eV. A shell may have gaps between its marks, so its centre is a mean and needn't be a level. Weight in a distant band can pull a mark far out, and the centre too.", "Densities of states are of both spins, and are converged to about 5%, except beside narrow peaks and in dips. Those at the Fermi level are averaged over about 0.1 eV, so beside a steep edge they take in its tail.", "The rest of the states lies in shells that aren't named, such as most elements' outer s, or in no orbital, as between the atoms. Most metals' empty p shells aren't projected on, so their neighbours' counts and shares take in part of that weight.", "The remaining notes are on the crystal's structure and ground state.", "r²SCAN can give a metal moments that are too large, or that the real one lacks, and can choose the wrong order."], "structure": {"cell": {"a": 6.259}, "sites": [["Fe", "12d", 0.125, 0.2059, 0.4559], ["Ni", "8c", 0.0677, 0.0677, 0.0677], ["N", "4a", 0.375, 0.375, 0.375]], "relaxed_in": "r²SCAN", "starting_structure": "a calculated one from the Alexandria database"}, "values": {"filled_shells": {"Fe 3d": {"electrons_per_atom": 6.6, "centre_eV": -3.18, "lower_mark_eV": -5.8, "upper_mark_eV": -0.9}, "Ni 3d": {"electrons_per_atom": 8.8, "centre_eV": -2.41, "lower_mark_eV": -4.2, "upper_mark_eV": -0.8}, "N 2p": {"electrons_per_atom": 4.4, "centre_eV": -6.39, "lower_mark_eV": -8.2, "upper_mark_eV": -2.1}}, "states_at_the_fermi_level_per_eV_per_atom": 0.82, "mean_states_per_eV_per_atom_in_ranges_from_the_fermi_level": {"−1.5 to 0 eV": 0.91, "−0.3 to 0 eV": 0.69, "0 to 0.3 eV": 0.83, "0 to 1.5 eV": 0.85}, "shares_at_the_fermi_level_percent": {"Fe 3d": 47, "Ni 3d": 46, "N 2p": 2, "the rest": 6}, "states_at_the_fermi_level_per_eV_per_atom_of_its_element": {"Fe 3d": 0.77, "Ni 3d": 1.13, "N 2p": 0.086}}, "ground_state": {"method": "r²SCAN", "program": "our DFT code", "energy_above_hull_meV_per_atom": 48, "magnetic_order": "ferromagnetic"}, "notes_on_the_results": {"notes": ["Within 1.5 eV of the Fermi level the density of states, per eV and atom and averaged over about 0.1 eV, is highest (1.80) at the lower end of that range. Within 1.5 eV of the Fermi level it is lowest (0.45) at +0.45 eV."]}, "run_times": {"this_property": ["Our DFT code, r²SCAN single point with density of states (24 atoms, 6×6×6 k-mesh, 11×11×11 k-mesh for the density of states, spin-polarised): 83 s on 16 vCPUs (AMD EPYC)."]}}